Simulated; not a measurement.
{"film": "amorphous InGaZnO₄", "defect": "one added H", "method": "Plane-wave PAW DFT in VASP 6.6.1, with the potentials In_d, Ga_d_GW, Zn, O and H, at 450 eV, in a periodic amorphous cell of about 72 metal atoms, made self-consistent at the one k-point (¼, ¼, ¼). Each run begins with a rough one in PBEsol, which in a charged cell gives a BRMIX warning, as it starts from neutral atoms. Every run is a single point at a structure that r²SCAN relaxed in our DFT code, in a cell that a learned potential had quenched. A defect's structure is a minimum from a search about one site. It needn't be the lowest there, nor its charge the stable one. The cell has one defect for about 100 O, and a uniform background cancels any charge. Its O are matched to the perfect film's by the least movement, which also names any vacant site, and a distance from the defect is from the nearest of that site and its H. The O K edge is the absorption of X-rays by one O's 1s electron, in the dipole approximation, as the mean of three polarisations. The cell is made self-consistent, without spin, with a whole 1s electron or half of one taken from that O and from the cell, in the meta-GGA r²SCAN or LAK. With that density held, the empty levels are found at four special k-points. A line's energy is its level, plus the cost in total energy of the whole hole in the same functional, plus one constant for each method, which puts crystalline ZnO's highest peak at 537.6 eV, the median of seven published spectra, which span 1.1 eV. Lines are Gaussians, 1 eV wide at half height, and there are no vibrations or excitations of a second electron. Everything is for 528 to 548 eV. The edge is where the cross-section first reaches 0.25 Mb, the mean energy is weighted by it, and a peak is a maximum that stands out by 3% of the highest. An initial-state shift is the depth of r²SCAN's 1s level with no hole, less the mean in the perfect cell. For that, the levels of the half of the atoms that lie furthest from the defect are aligned with the perfect cell's. The O is the hydroxyl's, or at a vacancy the one within 4 Å whose level the vacancy changes most, up or down. It's compared with the O at the same site of the perfect film. A film's spectrum would be the mean over all its O. The initial-state shifts aren't corrected for the charged defect's periodic images or background. In, Ga and Zn count as bonded to O within 2.65, 2.35 and 2.5 Å, and to H within 2.45, 2.2 and 2.25, and H to O within 1.3.", "film's_making": "The film is modelled by 8 cubic, periodic and stoichiometric cells of 168 atoms, with no surface and no hydrogen of their own. A learned potential cooled each from a melt, at 10 K/ps from 1,900 to 700 K, at no pressure. r²SCAN relaxed the cells to zero pressure, though a cube keeps a shear stress of about 1 GPa, and aged them: it put a vacancy (neutral, and +2) or a proton at each O, or a hydride beside each metal atom, relaxed, undid that and relaxed again, and kept any form that was over 0.04 eV lower with no O–O or metal–metal bond. A wider search can still find lower ones. A sputtered or ALD film isn't made so, and its structure may differ.", "known_errors": "At three sites in r²SCAN with a whole hole, a 3×3×3 mesh in place of the four k-points changed the cross-section by 1% on average, and moved the edge and peaks by at most 0.1 eV, though a faint peak can come or go. No larger cell was tried, and no second code has repeated a spectrum.", "lab_check": "Six measured peaks of crystalline β-Ga₂O₃, In₂O₃ and Mg(OH)₂ were compared with our nearest ones. On the scale that we had fixed beforehand, from the highest peaks of ZnO and MgO, r²SCAN's with a whole hole were 1.0 eV off on average, or 30% of the peaks' spacing, which misses our bar of 15%. That matched different peaks of MgO, so after seeing the spectra we set the scale here on ZnO alone. On it the miss is 0.5 eV (15%) with a whole hole in either functional, which is no fresh test. Half a hole does as well on the oxides, but gives no separate first peak in the hydroxide. The heights weren't checked, and we found no measured spectrum of a film like these or of a defect.", "series": "O K edges: added H atoms in amorphous InGaZnO₄", "cell": {"name": "cell 3, site 109", "atoms_with_no_defect": "In24 Ga24 Zn24 O96", "side_Å": 12.92, "film's_density_g/cm³": 5.84}, "charge": "+1", "hydrogen_is": "a hydroxyl", "atoms_within_4_Å_of_the_defect_or_described_below,_by_their_numbers_in_this_cell,_xyz_in_Å": "H 168: 0.00 0.00 0.00; O 152: -0.42 0.86 -0.20; O 121: 0.33 -2.26 -0.40; Ga 26: 0.13 2.15 1.06; O 117: 2.21 -0.37 0.91; O 88: 1.31 -0.27 -2.10; Zn 50: -2.34 0.34 -0.85; O 89: -2.37 -0.77 0.96; Zn 70: 0.24 1.40 -2.28; Zn 55: 2.59 0.85 -0.51; O 154: 0.09 -1.58 2.49; Ga 47: 2.03 -2.13 0.39; Zn 54: -1.42 -0.26 2.61; O 162: -0.21 1.30 2.68; Ga 37: 0.49 -1.97 -2.21; In 22: -1.31 -2.74 0.86; O 119: 1.87 2.54 0.62; In 14: 1.56 -0.08 2.84; O 109: -1.54 0.70 -2.78; O 146: -0.56 3.19 -1.80; O 123: -0.96 3.61 1.10", "about_this_form": ["A wider search in r²SCAN has since found a lower form at this site and charge."], "O": "atom 152", "is": "a hydroxyl's O", "neighbours_(and_how_many_O_each_metal_has)": "Ga at 1.88 Å (4 O), Zn at 2.09 Å (5 O), Zn at 2.25 Å (5 O); H at 0.974 Å", "from_the_defect_Å": 0.97, "in_the_perfect_film": "Ga at 1.79 Å (4 O), Zn at 1.90 Å (5 O), Zn at 2.05 Å (5 O)", "moved_from_there_Å": 0.1, "initial-state_shift_in_r²SCAN_eV": 1.17, "of_which_the_change_from_the_perfect_film_eV": 1.9, "absorption_in_the_perfect_film": {"cross-section_in_Mb_at_every_0.5_eV_from_528_eV": {"r²SCAN, whole hole": "0.00 0.00 0.00 0.00 0.01 0.04 0.09 0.18 0.30 0.47 0.66 0.83 0.92 0.91 0.86 0.76 0.69 0.63 0.60 0.62 0.67 0.70 0.71 0.70 0.69 0.66 0.58 0.49 0.42 0.42 0.44 0.40 0.38 0.45 0.49 0.46 0.40 0.38 0.38 0.35 0.33", "r²SCAN, half a hole": "0.00 0.00 0.00 0.01 0.03 0.07 0.12 0.19 0.29 0.42 0.57 0.77 0.89 0.90 0.87 0.84 0.84 0.81 0.77 0.75 0.76 0.77 0.79 0.79 0.82 0.83 0.78 0.66 0.57 0.57 0.51 0.44 0.50 0.58 0.58 0.51 0.47 0.49 0.45 0.41 0.42", "LAK, whole hole": "0.00 0.00 0.00 0.00 0.01 0.05 0.10 0.19 0.32 0.49 0.68 0.83 0.88 0.87 0.81 0.73 0.66 0.61 0.58 0.61 0.65 0.68 0.69 0.67 0.65 0.62 0.55 0.46 0.41 0.41 0.42 0.39 0.37 0.44 0.47 0.44 0.39 0.37 0.38 0.35 0.33"}, "peaks_in_eV_(and_Mb)": {"r²SCAN, whole hole": "534.2 (0.92), 539.0 (0.71), 542.9 (0.44), 544.9 (0.49)", "r²SCAN, half a hole": "534.3 (0.91), 540.3 (0.83), 544.7 (0.59)", "LAK, whole hole": "534.0 (0.88), 538.9 (0.69), 542.9 (0.43), 544.9 (0.47)"}, "edge_eV": {"r²SCAN, whole hole": 531.82, "r²SCAN, half a hole": 531.81, "LAK, whole hole": 531.74}, "mean_energy_eV": {"r²SCAN, whole hole": 538.82, "r²SCAN, half a hole": 539.14, "LAK, whole hole": 538.78}}, "absorption_with_the_defect": {"cross-section_in_Mb_at_every_0.5_eV_from_528_eV": {"r²SCAN, whole hole": "0.00 0.00 0.00 0.00 0.00 0.00 0.00 0.00 0.00 0.01 0.04 0.09 0.20 0.36 0.61 0.97 1.43 1.80 1.93 1.54 0.96 0.62 0.55 0.59 0.68 0.69 0.62 0.59 0.59 0.56 0.49 0.44 0.41 0.38 0.38 0.38 0.36 0.36 0.40 0.43 0.38", "r²SCAN, half a hole": "0.00 0.00 0.00 0.00 0.00 0.00 0.00 0.00 0.01 0.02 0.05 0.10 0.17 0.27 0.40 0.55 0.73 0.92 1.19 1.52 1.68 1.37 1.03 0.96 1.00 0.93 0.80 0.75 0.75 0.75 0.68 0.59 0.53 0.50 0.49 0.45 0.43 0.47 0.51 0.46 0.39", "LAK, whole hole": "0.00 0.00 0.00 0.00 0.00 0.00 0.00 0.00 0.00 0.01 0.04 0.09 0.19 0.37 0.64 1.04 1.52 1.81 1.82 1.42 0.90 0.59 0.52 0.55 0.63 0.65 0.61 0.57 0.57 0.56 0.49 0.44 0.41 0.38 0.37 0.37 0.36 0.35 0.38 0.42 0.39"}, "peaks_in_eV_(and_Mb)": {"r²SCAN, whole hole": "536.9 (1.94), 540.2 (0.70)", "r²SCAN, half a hole": "537.9 (1.68), 546.9 (0.51)", "LAK, whole hole": "536.8 (1.86), 540.4 (0.66)"}, "edge_eV": {"r²SCAN, whole hole": 534.18, "r²SCAN, half a hole": 534.43, "LAK, whole hole": 534.19}, "mean_energy_eV": {"r²SCAN, whole hole": 539.49, "r²SCAN, half a hole": 540.23, "LAK, whole hole": 539.46}}, "change_from_the_perfect_film_eV": {"edge": {"r²SCAN, whole hole": 2.36, "r²SCAN, half a hole": 2.62, "LAK, whole hole": 2.45}, "mean energy": {"r²SCAN, whole hole": 0.68, "r²SCAN, half a hole": 1.1, "LAK, whole hole": 0.68}}, "run_times": ["r²SCAN ground state, with core levels and field gradients, in VASP, 2 runs (168 to 169 atoms): 440 to 1,059 s each on 16 vCPUs (AMD EPYC).", "r²SCAN single point with a core hole, and its absorption at that density, in VASP, 2 runs (168 to 169 atoms): 1,691 to 2,119 s each on 16 vCPUs (AMD EPYC, Intel Xeon).", "r²SCAN single point with half a core hole, and its absorption at that density, in VASP, 2 runs (168 to 169 atoms): 1,804 to 2,273 s each on 16 vCPUs (AMD EPYC, Intel Xeon).", "LAK single point with a core hole, and its absorption at that density, in VASP, 2 runs (168 to 169 atoms): 2,005 to 2,173 s each on 16 vCPUs (AMD EPYC, Intel Xeon).", "LAK ground state, with core levels and field gradients, in VASP, 2 runs (168 to 169 atoms): 620 to 636 s each on 16 vCPUs (AMD EPYC, Intel Xeon)."]}